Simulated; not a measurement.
{"formula": "Rb2SrPu2O7", "space_group": "Aem2", "property": "Bader charges", "method": {"name": "r²SCAN+U (U = 1 eV on Pu), with Bader's analysis of the density", "program": "our DFT code", "known_error": "In our tests on over 100 crystals, our DFT code's and VASP's mean charges of an element differed by 0.01 e in the median, and by about 0.3 e at most, in perchlorates, where our DFT code's match a calculation with all the electrons."}, "notes": ["Sites are numbered by element in the order of the structure's list, and are given only where an element's atoms differ by 0.05 e or more.", "A Bader charge is not an oxidation state: in a salt it's usually smaller, and in an alloy it also counts how the atoms share the space.", "Our own script averages the atoms' charges, and gives any maximum of the density on a bond between two like atoms of a non-metal or metalloid to those atoms.", "The values leave out spin–orbit coupling.", "The remaining notes are on the crystal's structure and ground state.", "An order of f orbitals can distort a crystal far more here than it really does.", "With spin–orbit coupling a gap in r²SCAN+U is usually too narrow, so it needn't be nearer the real one than the gap without.", "r²SCAN+U can choose the wrong magnetic order, or give one to a crystal that really has none."], "caution": "The crystal's structure or ground state is in some doubt; see the notes after the results.", "structure": {"cell": {"a": 6.029, "b": 22.735, "c": 6.068}, "sites": [["Rb", "8d", 0.2485, 0.0564, 0], ["Sr", "4c", 0.2549, 0.25, 0.0358], ["Pu", "8d", 0.2471, 0.1567, 0.5051], ["O", "4c", 0.1869, 0.25, 0.488], ["O", "8d", 0.0463, 0.1561, 0.2067], ["O", "8d", 0.2741, 0.0702, 0.5089], ["O", "8d", 0.4684, 0.1752, 0.7868]], "relaxed_in": "r²SCAN+U (U = 1 eV on Pu)", "starting_structure": "a calculated one from the Alexandria database"}, "values": {"mean_charges_e": {"Rb": 0.85, "Sr": 1.63, "Pu": 2.57, "O": -1.21}, "charges_of_unlike_sites_e": {"O1": -1.19, "O2": -1.23, "O3": -1.16, "O4": -1.26}, "mean_basin_volumes_Å3": {"Rb": 26.2, "Sr": 16.9, "Pu": 14.8, "O": 15.5}}, "ground_state": {"method": "r²SCAN+U", "program": "our DFT code", "energy_above_hull_meV_per_atom": 19, "magnetic_order": "antiferromagnetic"}, "notes_on_the_results": {"notes": ["The remaining notes are on the crystal's structure and ground state.", "The crystal's relaxation began in space group I4/mmm with 12 atoms in the primitive cell, and didn't keep that symmetry.", "The ground state's moments on plutonium are the spins alone, without the orbital moments that spin–orbit coupling brings. The real moments on plutonium, and their order, may be quite different, or they may vanish."]}, "run_times": {"this_property": ["Our DFT code, r²SCAN+U single point with Bader charges (48 atoms, 48 k-points, spin-polarised): 8.8 min on 16 vCPUs (Intel Xeon)."]}}